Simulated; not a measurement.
{"formula": "Ga2TeS4", "space_group": "I4/m", "property": "point defect", "of": {"defect": "Te vacancy"}, "method": {"name": "DD-RSH-CAM supercell at one k-point, with the atoms held where r²SCAN+rVV10 left them after a search in PBEsol, and corrected for its size", "program": "VASP 6.6.1, with our DFT code for the band gap and the permittivities, and pydefect 0.10.1 for the correction", "known_error": "Seven anion vacancies' levels were 0.2 eV from measured ones on average."}, "notes": ["Charges from +2 to −2 were calculated, in a supercell of 56 atoms whose images lie 11.9 Å apart. There, at one mean-value k-point, away from Γ, VASP relaxed 16 defect structures with PBEsol, and then, with r²SCAN+rVV10, the best at each charge that the defect held. A relaxation stops, often at its first step in the second functional, once it is predicted to gain under 4 meV more in the first or 8 meV in the second, and that gain is counted. One that runs out of steps may have up to 50 meV left. The size correction (after Kumagai and Oba) uses a static permittivity of 8 to 21 by axis.", "Only the nearest neighbours are listed, so longer bonds may be left out.", "The remaining notes are on the crystal's structure and ground state.", "The gap in r²SCAN+rVV10 is typically 20 to 30% too narrow, by our tests."], "caution": "Some of these results are doubtful; see the notes after them.", "structure": {"cell": {"a": 7.246, "c": 6.138}, "sites": [["Ga", "4d", 0, 0.5, 0.25], ["Te", "2a", 0, 0, 0], ["S", "8h", 0.1662, 0.333, 0]], "relaxed_in": "r²SCAN+rVV10", "starting_structure": "a calculated one from the Alexandria database"}, "values": {"host_band_gap_eV": 2.78, "stable_charges": null, "transition_levels": [{"charges": "0/-2", "above_valence_band_eV": null, "below_conduction_band_eV": null}]}, "ground_state": {"method": "r²SCAN+rVV10", "program": "our DFT code", "energy_above_hull_meV_per_atom": 8, "magnetic_order": "none"}, "notes_on_the_results": {"notes": ["VASP then ran DD-RSH-CAM on two of the defect's structures and on the perfect cell, with the atoms held. Those are the states that were stable in r²SCAN or might become so, and the hybrid hasn't tested any other charge. The valence-band top is the perfect cell's highest level, moved by r²SCAN's step from its k-point to the true top, and the gap of 2.8 eV is DD-RSH-CAM's by our DFT code. These values leave out spin–orbit coupling, which hardly changes the ground state's gap. DD-RSH-CAM's share of exact exchange falls from 100% at short range to 14% at long range, which is the inverse of the crystal's electronic permittivity, and is half way between at 0.4 Å.", "As the Fermi level rises through the gap, the defect's charge seems to go from 0 to −2. (0/−2) isn't settled: at a charge of −1, its hole might trap itself in so polar a crystal, and no distortion that would trap it was calculated. Whatever that state's energy, the charges 0 and −2 cross 0.68 eV above the valence-band top and 2.10 eV below the conduction-band bottom. The charge of 0 may not be stable at all, since the state at a charge of −1 may lie lower. No positive state was found to be stable in the gap.", "Counting from the valence-band top, the study from r²SCAN+rVV10's energies, in HSE06's gap of 2.6 eV, has (0/−2) unsettled at 0.39 eV.", "At a charge of 0, one S atom nearby moves 1.6 Å towards the site, and then has 1 S at 2.13 Å and 2 Ga at 2.46 Å. At a charge of −2, its 4 nearest S (at first 2.70 Å away) move by under 0.05 Å on average."]}, "run_times": {"this_property": ["Our DFT code, r²SCAN DFPT permittivity and Born charges with their ground state (7 atoms, 96 k-points, further k-points of its own for the field's response): 12 s on 16 vCPUs (AMD EPYC).", "Our DFT code, RPA@r²SCAN dielectric matrix at one q-point with its ground state (7 atoms, 4 k-points, 672 empty bands, 150 eV screening cutoff): 7 s on 16 vCPUs (AMD EPYC).", "Our DFT code, DD-RSH-CAM single point (7 atoms, 4×4×4 k-mesh): 18 s on 16 vCPUs (Intel Xeon).", "Our DFT code, DD-RSH-CAM's screened stand-in single point with band energies (7 atoms, 4×4×4 k-mesh, bands at 4 k-points): 77 s on 16 vCPUs (Intel Xeon).", "Our DFT code, r²SCAN single point, 2 runs (7 atoms): 8 s (4×4×4 k-mesh) and 10 s (256 k-points) on 4 vCPUs (AMD EPYC).", "Our DFT code, r²SCAN single point with band energies, 4 runs (7 atoms, 4×4×4 k-mesh): from 7 s (bands at 36 k-points) to 12 s (bands at 79 k-points) on 4 vCPUs (AMD EPYC), summing to 35 s.", "Our DFT code, HSE06 single point with band energies (7 atoms, 4×4×4 k-mesh, bands at 4 k-points): 46 s on 16 vCPUs (AMD EPYC).", "Our DFT code, r²SCAN single point with band energies (7 atoms, 108 k-points, bands at 4 k-points): 7 s on 4 vCPUs (AMD EPYC).", "Our DFT code, r²SCAN DFPT Γ-point phonons, permittivity and Born charges with their ground state (7 atoms, 96 k-points, further k-points of its own for the field's response): 15 s on 16 vCPUs (AMD EPYC).", "pydefect, finite-size charge corrections, 17 runs: 2 to 4 s each on 4 vCPUs (AMD EPYC), summing to 40 s.", "Its runs, timed or not, include those on the perfect crystal, and the semilocal search for the defect's structures."]}}